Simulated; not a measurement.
{"formula": "Hf3Ir6Si5", "space_group": "Pmmn", "property": "relaxed structure and formation energy", "method": {"name": "r²SCAN", "program": "our DFT code", "known_error": "On alloys and other crystals with few anions or none in our tests, it missed measured formation enthalpies by 0.05 eV per atom and volumes by 1.5% on average. Its competing phases and elements may have used any of our builds. Put on one zero, their energies agreed within 0.13 meV per atom in nine of ten, but about one magnetic run in fifty ended in another state."}, "notes": ["A learned potential took the relaxation's first steps, and DFT finished it. No distortion of lower symmetry was looked for, except any that an order of spins or orbitals brings, so the crystal may be unstable against one.", "The values with spin–orbit coupling rest on a further run, with no atom moved. All the others leave it out. In our tests on six compounds, our DFT code and VASP differed by 0.01 eV per atom on average in the coupling's effect on the formation energy.", "The hull is built from a list of measured and predicted phases of these elements, in the same method. Most of those were relaxed by a learned potential and then loosely by DFT, which in a few left the potential's cell as it was.", "In our tests the cohesive energies of 22 transition metals missed by 0.4 eV per atom on average, and a compound carries its elements' errors in proportion.", "The states at the Fermi level are averaged over about 0.1 eV.", "A label such as Hf1 counts that element's sites, in the structure's order.", "The formation energy is relative to hcp Hf, fcc Ir and diamond Si.", "Our list of phases has no other structure of this formula, so none was compared."], "structure": {"origin_choice": 2, "cell": {"a": 3.978, "b": 11.978, "c": 8.888}, "sites": [["Hf", "2a", 0.25, 0.25, 0.2496], ["Hf", "4e", 0.25, 0.5539, 0.2447], ["Ir", "2b", 0.25, 0.75, 0.0145], ["Ir", "2b", 0.25, 0.75, 0.3749], ["Ir", "4e", 0.25, 0.0867, 0.987], ["Ir", "4e", 0.25, 0.5651, 0.5884], ["Si", "2a", 0.25, 0.25, 0.8135], ["Si", "4e", 0.25, 0.1361, 0.5299], ["Si", "4e", 0.25, 0.5916, 0.8527]], "relaxed_in": "r²SCAN", "before_relaxation": {"source": "a calculated one from the Alexandria database", "space_group": "Pmmn", "origin_choice": 2, "cell": {"a": 3.995, "b": 12.058, "c": 8.948}, "sites": [["Hf", "2a", 0.25, 0.25, 0.2501], ["Hf", "4e", 0.25, 0.5549, 0.2443], ["Ir", "2b", 0.25, 0.75, 0.0128], ["Ir", "2b", 0.25, 0.75, 0.3761], ["Ir", "4e", 0.25, 0.0867, 0.9869], ["Ir", "4e", 0.25, 0.5649, 0.5885], ["Si", "2a", 0.25, 0.25, 0.8134], ["Si", "4e", 0.25, 0.1361, 0.5304], ["Si", "4e", 0.25, 0.5914, 0.8518]]}}, "values": {"formation_energy_eV_per_atom": -0.99, "energy_above_hull_meV_per_atom": 26, "cohesive_energy_eV_per_atom": 7.07, "band_gap_eV": 0.0, "states_at_fermi_level_per_eV_per_atom": 0.25, "unenhanced_sommerfeld_coefficient_mJ_per_K2_per_mol_of_atoms": 0.58, "density_g_per_cm3": 14.34, "volume_Å3_per_atom": 15.13, "magnetic_order": "none", "formation_energy_with_spin_orbit_eV_per_atom": -0.975, "band_gap_with_spin_orbit_eV": 0.0, "states_at_fermi_level_with_spin_orbit_per_eV_per_atom": 0.25, "dimensions_of_bonding": 3, "is_polar": false, "nearest_neighbours_Å": {"Ir–Si": 2.37, "Hf–Ir": 2.62, "Hf–Si": 2.78}, "neighbours": {"Hf1": "6 Si (2 at 2.84 and 4 at 2.90 Å), 8 Ir (2 at 3.05, 2 at 3.08 and 4 at 3.31 Å) and 2 Hf at 3.64 Å", "Hf2": "8 Ir at 2.62 to 3.12 Å, 7 Si at 2.78 to 3.41 Å and 1 Hf at 3.64 Å [1 more Si at 3.51 Å]", "Ir1 and Ir3": "4 Si at 2.38 to 2.51 Å, 4 Ir at 2.79 to 2.88 Å and 4 Hf at 2.84 to 3.12 Å", "Ir2": "6 Si (4 at 2.56 and 2 at 2.60 Å), 2 Hf at 2.62 Å and 2 Ir at 2.92 Å", "Ir4": "4 Si (1 at 2.37, 2 at 2.41 and 1 at 2.47 Å), 5 Hf (2 at 2.86, 1 at 3.06 and 2 at 3.31 Å) and 3 Ir (1 at 2.92 and 2 at 2.98 Å)", "Si1": "6 Ir (2 at 2.49, 2 at 2.51 and 2 at 2.60 Å), 2 Si at 2.87 Å and 4 Hf at 3.12 Å", "Si2": "5 Ir (2 at 2.41, 1 at 2.47 and 2 at 2.56 Å), 2 Si at 2.73 and 2.87 Å and 3 Hf (1 at 2.84 and 2 at 2.99 Å)", "Si3": "5 Ir (1 at 2.37, 1 at 2.38 and 3 at 2.45 Å) and 4 Hf (2 at 2.78 and 2 at 2.90 Å)"}, "lowest_mixture_of_other_formulas": [{"formula": "Hf4Ir7Si6", "space_group": "Im-3m", "share_of_atoms": 0.809, "formation_energy_eV_per_atom": -1.044, "structure_is_from": "Alexandria"}, {"formula": "Hf3Ir7Si4", "space_group": "C2/m", "share_of_atoms": 0.111, "formation_energy_eV_per_atom": -1.008, "structure_is_by_analogy": true}, {"formula": "IrSi", "space_group": "Pnma", "share_of_atoms": 0.079, "formation_energy_eV_per_atom": -0.731, "structure_is_from": "the Materials Project"}], "energy_above_that_mixture_meV_per_atom": 26}, "notes_on_the_results": {"notes": ["No lower state came from starting with parallel spins."]}, "run_times": {"relaxation_and_ground_state": ["The learned potential PET-MAD, first guess at the structure, which DFT may not use (28 atoms): 20 s on 4 vCPUs (AMD EPYC).", "Our DFT code, r²SCAN single point (28 atoms, 24 k-points, spin-polarised): 60 s on 4 vCPUs (Intel Xeon).", "Our DFT code, r²SCAN single point, 4 runs (28 atoms): from 14 s (84 k-points, spin-polarised, light settings) to 34 s (216 k-points) on 16 vCPUs, summing to 1.7 min.", "Our DFT code, r²SCAN relaxation (28 atoms, 135 k-points, 8 steps): 28 s on 16 vCPUs (AMD EPYC).", "Our DFT code, r²SCAN single point with band energies (28 atoms, 120 k-points, bands at 117 k-points): 93 s on 16 vCPUs (Intel Xeon).", "Our DFT code, r²SCAN single point with density of states (28 atoms, 48 k-points, 384-point k-mesh for the density of states): 30 s on 16 vCPUs (Intel Xeon).", "Our DFT code, r²SCAN+SOC single point with density of states (28 atoms, 48 k-points, 384-point k-mesh for the density of states): 2.6 min on 16 vCPUs (Intel Xeon).", "Together these used 1.9 vCPU-hours."]}}